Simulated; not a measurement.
{"material": "amorphous La₃₁Al₃₀Zr₃₀Nb₉ oxide", "family": "amorphous high-κ oxides", "design": {"base": "Al", "second": "La", "second_percent": 31, "third": "Zr", "third_percent": 30, "fourth": "Nb", "fourth_percent": 9, "nitrogen": 0}, "nominal_atomic_percent": {"Al": 10.95, "La": 11.31, "Nb": 3.28, "O": 63.5, "Zr": 10.95}, "method": "One cell of this glass, which learned potentials quenched from the melt and DFT then relaxed. One cell's values scatter about the glass's. Springs kept the hot anions from pairing. So fast a quench leaves more disorder than a real glass has, and the composition may really crystallise or unmix. VASP then calculated the cells in r²SCAN+rVV10 at one k-point, without spin. A cell counts as relaxed if no force is over 0.15 eV/Å. A learned potential proposes how the ions follow a strain or a field, and directions in which it slides are pinned. That can leave one cell's modulus a fifth too high. The moduli are Voigt's averages, an upper bound. Neighbours are counted within 1.32 times the cation's usual distance to its three nearest anions, and their means are over the cations. The mean bond length averages each kind of bond's median. The formation energy is from the elements' crystals and molecules, whose runs had their own cutoff and k-meshes, with no correction. The electrons' responses are plain r²SCAN's. The spectrum is of independent electrons on a finer mesh, with the empty bands raised by HSE06's shift. Tauc's line is fitted where α is 30,000 to 200,000 per cm, and no gap is given where it ends well below the cells' lowest transitions. The index is at 633 nm, from ε∞ in a finite field, with that spectrum's dispersion.", "check_against_measurements": {"summary": "Against measurements on dense films and bulk glasses of oxides and oxynitrides, this method's mean error, and its root-mean-square error in a change, were: density 1% low and 5% (45 cases); Young's modulus 18% low and 21% (29 cases); index 1% high and 3% (34 cases); dielectric constant κ 3% low and 37% (76 cases); Tauc gap 13% low and 23% (31 cases, and 1 with no value). Over amorphous materials of all sorts, they were 1% high and 2% for 50 bond lengths, and 1% high and 13% for 53 coordination numbers. No formation energy or thermal conductivity was compared.", "properties": {"density": {"bar": "met", "least_change_taken_as_resolved": "12%"}, "Young's modulus": {"bar": "missed, with an error in a change of 21% (23% among films), against a bar of 11% and 64% for predicting no change", "least_change_taken_as_resolved": "26%"}, "refractive index": {"bar": "missed, with an error in a change of 4.1% among films, against a bar of 3.5% and 19% for predicting no change", "least_change_taken_as_resolved": "7%"}, "dielectric constant κ": {"bar": "missed, with an error in a change of 37% (45% among films), against a bar of 15% and 90% for predicting no change", "least_change_taken_as_resolved": "57%"}, "Tauc gap": {"bar": "missed, with an error in a change of 23%, against a bar of 9% and 39% for predicting no change", "least_change_taken_as_resolved": "26%"}, "mean bond length": {"bar": "missed, with an error in a change of 2.7% among films, against a bar of 2% and 22% for predicting no change", "least_change_taken_as_resolved": "4%"}, "mean coordination number": {"bar": "missed, with an error in a change of 13% (15% among films), against a bar of 10% and 69% for predicting no change", "least_change_taken_as_resolved": "17%"}}}, "known_limit": "In the comparison with measurements, five of nine films with much La or Zr had a calculated κ of 1.6 to 1.8 times the measured one, though two of LaLuO₃ had a third too little. So a rise in κ that comes from adding either may not be real.", "atoms_in_the_cell": {"Al": 11, "La": 12, "Nb": 3, "O": 64, "Zr": 11}, "density_g_per_cm3": 5.259, "youngs_modulus_gpa": 96.376, "mean_coordination": 6.027, "mean_bond_length_angstrom": 2.193, "formation_energy_ev_per_atom": -3.525, "bulk_modulus_gpa": 107.127, "shear_modulus_gpa": 35.693, "failures": [], "structure_from_the_learned_potential": {"cubic_cell_side_angstrom": 11.077, "positions_angstrom": {"Al": [[10.108, 9.499, 1.361], [6.657, 4.881, 11.029], [6.732, 9.745, 5.863], [4.804, 7.185, 10.742], [9.739, 5.249, 0.57], [9.591, 9.346, 4.599], [7.412, 7.058, 4.632], [2.318, 2.252, 10.261], [9.762, 6.31, 5.933], [7.119, 2.812, 8.997], [2.826, 8.448, 8.868]], "La": [[7.582, 10.409, 9.73], [10.399, 4.448, 8.513], [9.638, 0.534, 6.993], [1.804, 8.828, 6.024], [4.407, 6.195, 3.21], [7.458, 1.216, 3.886], [9.783, 1.976, 0.586], [7.129, 6.777, 7.905], [4.793, 2.573, 1.282], [4.173, 4.617, 8.555], [4.698, 0.367, 7.637], [0.909, 0.297, 3.172]], "Nb": [[1.521, 5.356, 5.784], [7.553, 8.164, 1.384], [4.199, 10.28, 3.558]], "O": [[8.243, 8.178, 9.472], [0.317, 6.924, 5.29], [2.925, 6.417, 5.244], [3.681, 7.038, 9.384], [0.727, 1.548, 10.234], [7.084, 8.245, 3.118], [0.215, 8.715, 0.027], [1.044, 6.251, 1.487], [4.38, 8.496, 3.694], [6.627, 8.022, 5.867], [8.305, 4.192, 0.29], [7.032, 2.547, 2.062], [5.715, 2.988, 4.754], [2.76, 3.666, 0.149], [3.582, 1.325, 3.19], [8.286, 1.632, 9.599], [10.509, 4.635, 5.96], [8.237, 10.282, 5.154], [9.575, 5.193, 2.371], [5.531, 10.725, 4.975], [1.049, 8.357, 2.923], [10.811, 9.839, 5.737], [10.984, 3.985, 0.311], [10.88, 2.408, 7.77], [10.088, 10.187, 9.133], [5.822, 8.593, 0.22], [2.573, 10.375, 4.529], [9.758, 6.823, 7.618], [3.703, 7.095, 1.057], [10.036, 10.0, 3.074], [2.706, 9.406, 10.394], [3.366, 1.374, 6.052], [6.58, 5.765, 3.774], [2.808, 2.603, 8.595], [6.004, 2.482, 7.655], [11.022, 10.988, 0.881], [8.405, 9.865, 0.83], [2.244, 3.591, 5.679], [0.722, 4.91, 3.73], [9.195, 7.548, 4.564], [5.397, 0.012, 9.873], [1.444, 0.12, 7.949], [7.468, 6.376, 0.965], [6.835, 10.338, 7.497], [3.605, 9.25, 7.54], [0.255, 1.699, 5.235], [3.293, 1.044, 0.02], [9.579, 1.747, 3.009], [2.922, 9.889, 1.863], [5.687, 4.74, 1.472], [1.095, 8.404, 8.493], [8.353, 3.698, 4.261], [5.903, 6.044, 9.946], [5.613, 5.119, 6.972], [5.368, 10.951, 2.0], [8.034, 5.796, 5.902], [9.53, 7.786, 1.755], [5.943, 3.444, 10.185], [8.177, 1.971, 6.065], [3.334, 4.057, 2.93], [10.118, 6.21, 10.246], [0.766, 2.613, 2.537], [8.012, 4.18, 8.178], [1.583, 5.367, 7.626]], "Zr": [[3.767, 2.68, 4.57], [10.899, 6.762, 3.131], [7.099, 3.77, 6.179], [1.591, 1.89, 7.022], [0.803, 10.619, 9.905], [7.571, 4.459, 2.532], [10.451, 3.207, 4.17], [4.337, 10.41, 0.336], [1.545, 4.23, 1.71], [10.237, 7.951, 9.273], [1.946, 8.177, 1.134]]}}, "structure_relaxed_by_dft": {"cubic_cell_side_angstrom": 11.047, "positions_angstrom": {"Al": [[10.069, 9.479, 1.457], [6.629, 4.892, 10.996], [6.599, 9.701, 5.975], [4.765, 7.17, 10.609], [9.779, 5.219, 0.584], [9.498, 9.357, 4.645], [7.378, 7.046, 4.608], [2.196, 2.195, 10.208], [9.756, 6.334, 5.923], [7.152, 2.808, 8.911], [2.758, 8.314, 8.796]], "La": [[7.544, 10.398, 9.681], [10.397, 4.483, 8.481], [9.748, 0.556, 7.066], [1.915, 8.838, 5.93], [4.47, 6.236, 3.163], [7.594, 1.081, 3.895], [9.659, 1.923, 0.569], [7.129, 6.742, 7.87], [5.021, 2.326, 1.055], [4.184, 4.595, 8.469], [4.523, 0.49, 7.904], [0.743, 0.241, 3.268]], "Nb": [[1.541, 5.33, 5.728], [7.489, 8.2, 1.376], [4.191, 10.277, 3.547]], "O": [[8.217, 8.166, 9.427], [0.333, 6.94, 5.226], [2.942, 6.387, 5.199], [3.636, 6.901, 9.266], [0.544, 1.614, 10.199], [6.952, 8.225, 3.115], [0.206, 8.709, 0.013], [1.184, 6.276, 1.654], [4.077, 8.477, 3.798], [6.553, 7.971, 5.856], [8.298, 4.267, 0.289], [7.205, 2.376, 1.98], [5.823, 2.967, 4.638], [2.81, 3.379, 0.298], [3.815, 1.343, 3.073], [8.331, 1.631, 9.495], [10.499, 4.671, 5.981], [8.219, 10.194, 5.486], [9.464, 5.339, 2.346], [5.576, 10.65, 4.872], [0.639, 8.602, 2.704], [10.899, 9.867, 5.539], [10.991, 3.939, 0.528], [10.934, 2.493, 7.741], [10.099, 10.189, 9.129], [5.73, 8.662, 10.987], [2.591, 10.56, 4.554], [9.721, 6.835, 7.603], [3.76, 7.125, 1.021], [9.582, 10.139, 3.103], [2.695, 9.149, 10.376], [3.522, 1.517, 6.108], [6.615, 5.714, 3.746], [2.778, 2.642, 8.596], [6.029, 2.429, 7.599], [10.991, 10.958, 0.946], [8.367, 9.881, 0.773], [2.172, 3.546, 5.512], [0.629, 4.904, 3.722], [9.151, 7.573, 4.549], [5.49, 0.438, 10.272], [1.458, 0.177, 7.935], [7.182, 6.448, 0.938], [6.456, 10.219, 7.628], [3.565, 9.257, 7.577], [0.243, 1.618, 5.322], [2.915, 0.629, 10.592], [9.698, 1.801, 2.998], [2.881, 9.887, 1.841], [5.717, 4.527, 1.47], [1.065, 8.308, 8.354], [8.413, 3.691, 4.241], [5.856, 5.993, 9.862], [5.614, 5.061, 6.867], [5.376, 10.708, 1.966], [8.041, 5.79, 5.856], [9.374, 7.797, 1.732], [5.997, 3.438, 10.111], [8.271, 1.962, 6.024], [3.375, 4.173, 3.03], [10.182, 6.206, 10.262], [1.015, 2.56, 2.813], [8.017, 4.195, 8.127], [1.638, 5.291, 7.575]], "Zr": [[3.857, 2.688, 4.471], [10.81, 6.765, 3.119], [7.128, 3.756, 6.093], [1.639, 1.924, 6.944], [0.89, 10.648, 9.98], [7.568, 4.366, 2.53], [10.491, 3.18, 4.272], [4.313, 10.247, 0.297], [1.639, 4.138, 1.841], [10.226, 7.983, 9.263], [1.917, 8.174, 1.126]]}}, "run_times": ["melt and quench on the learned potential PET-MAD-S 1.6 (with VASP's single points, to correct its pressure), 6 runs (101 to 102 atoms): 6,535 to 9,087 s each on 4 vCPUs (AMD EPYC).", "r²SCAN+rVV10 relaxation in VASP, 6 runs (101 to 102 atoms): 554 to 1,739 s each on 16 vCPUs (AMD EPYC, Intel Xeon).", "r²SCAN response to a field in VASP, 4 runs (101 to 102 atoms): 1,739 to 3,474 s each on 16 vCPUs (AMD EPYC, Intel Xeon).", "r²SCAN+rVV10 force constants in VASP, 4 runs (101 to 102 atoms): 651 to 920 s each on 16 vCPUs (AMD EPYC, Intel Xeon).", "r²SCAN+rVV10 elastic constants in VASP, 6 runs (101 to 102 atoms): 1,141 to 1,805 s each on 16 vCPUs (AMD EPYC, Intel Xeon).", "HSE06 levels in VASP, 4 runs (101 to 102 atoms): 187 to 568 s each on 16 vCPUs (AMD EPYC, Intel Xeon).", "r²SCAN optical spectrum in VASP, 4 runs (101 to 102 atoms): 1,106 to 2,032 s each on 16 vCPUs (AMD EPYC)."]}